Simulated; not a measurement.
{"formula": "SrCa(CO3)2", "space_group": "Pmc2_1", "property": "point defect", "of": {"defect": "Ca on Sr's site"}, "method": {"name": "r²SCAN supercell at one k-point, searched from several starting structures in PBEsol, corrected for its size, and set against HSE06's band edges", "program": "VASP 6.6.1, with our DFT code for the band edges and the permittivity, and pydefect 0.10.1 for the correction", "known_error": "This sort of defect wasn't checked systematically, but donors' levels deeper than 0.1 eV were 0.4 eV from measured ones on average, and anion vacancies' 0.6 eV; formation energies were 0.5 eV off for Schottky and Frenkel pairs, nearly all in halides, and a like calculation of neutral oxygen vacancies was 0.8 eV off."}, "notes": ["Charges from +2 to −2 were calculated, in a supercell of 80 atoms whose images lie 10.5 Å apart. There, at one mean-value k-point, away from Γ, VASP relaxed 16 defect structures with PBEsol, and then, with r²SCAN, the best at each charge that the defect held. A relaxation stops, often at its first step in the second functional, once it is predicted to gain under 4 meV more in the first or 8 meV in the second, and that gain is counted. One that runs out of steps may have up to 50 meV left. The size correction (after Kumagai and Oba) uses a static permittivity of 6.3 to 9.4 by axis.", "O₂ is taken as no richer than at 1000 K and 1 bar, and all else is at 0 K.", "An electron that might trap itself beside it wasn't sought. This Ca has its usual valence at a charge of 0, so at −2 the last electrons may be trapped on the host's atoms beside it. Only the nearest neighbours are listed, so longer bonds may be left out. HSE06 often makes so wide a gap too narrow, by a few tenths of an eV or, in the widest, by over 2 eV, so levels may lie further from one edge or both than is given, and one just inside the true gap may be missed. The edges' error also passes into the formation energies of charged states, and of those with a shallow or localised carrier.", "The remaining notes are on the crystal's structure and ground state.", "The gap in r²SCAN is typically 20 to 30% too narrow, by our tests."], "caution": "Some of these results are doubtful; see the notes after them.", "values": {"host_band_gap_eV": 6.79, "stable_charges": [0], "further_charges_may_be_stable": true, "transition_levels": [], "formation_energy_with_fermi_level_at_valence_band_top_eV": {"0": 0.15}, "formation_energy_with_fermi_level_in_mid_gap_eV": 0.15, "growth_for_these_energies": {"favours_the_defect": "most", "chemical_potentials_from_elements_at_0_K_eV": {"Ca": -3.57, "Sr": -3.72}, "in_equilibrium_with": ["solid CaCO₃ from the Materials Project", "solid SrCO₃ from the Materials Project"]}}, "structure": {"cell": {"a": 5.246, "b": 6.393, "c": 7.343}, "sites": [["Sr", "2a", 0, 0.1115, 0], ["Ca", "2b", 0.5, 0.4823, 0.2947], ["C", "2a", 0, 0.4139, 0.5835], ["C", "2b", 0.5, 0.0383, 0.3222], ["O", "2a", 0, 0.2436, 0.6702], ["O", "2b", 0.5, 0.1504, 0.881], ["O", "4c", 0.211, 0.4923, 0.041], ["O", "4c", 0.2884, 0.1372, 0.2967]], "relaxed_in": "r²SCAN", "starting_structure": "a calculated one from the Materials Project"}, "ground_state": {"method": "r²SCAN", "program": "our DFT code", "energy_above_hull_meV_per_atom": 3, "magnetic_order": "none"}, "notes_on_the_results": {"notes": ["Aligned by the mean electrostatic potential, HSE06's valence-band top lies 0.88 eV below r²SCAN's, and its conduction-band bottom 0.43 eV above r²SCAN's, whose gap is 5.48 eV with the supercell's settings. Unless it is said below, a deep level stays put while those edges move, so its depth changes by that edge's shift.", "At a charge of 0, it has 10 O at 2.46 to 2.76 Å and 3 C at 3.04 Å, where Sr had 10 O at 2.56 to 2.78 Å and 3 C at 3.09 Å. At a charge of −2, it has 10 O at 2.40 to 2.83 Å and 3 C at 3.05 Å, where Sr had 10 O at 2.56 to 2.78 Å and 3 C at 3.09 Å. At a charge of +1 the defect has the localised hole. 43% of its orbital is on one O, with 52% in all on two more O nearby. The first O's bond to C, of 1.28 Å, hardly changes, its 2 bonds to Ca, of 2.41 to 2.76 Å, lengthen by between 0.10 and 0.27 Å, and its bond to Sr, of 2.77 Å, lengthens by 0.14 Å.", "These energies put the crystal 3 meV per atom above its competing phases of other formulas, which is within the functional's error, so it is taken as level with them, which narrows the chemical potentials' range or fixes them.", "The following capture's numbers are only for information, and aren't settled, since the energy of one of its two charges isn't. At a charge of −2 the defect can capture a hole from the valence-band top, which frees 5.65 eV. The atoms then move, by 2.4 amu^½ Å in mass-weighted distance, and give 1.69 eV to phonons, so the emission peaks at 3.96 eV. Of that relaxation, 0.30 eV is the correction for the cell's size, mostly for the ions' polarisation beyond it. The motion and its forces are only those within the cell. By the forces that set off that motion, the phonons' mean energy is 99 meV, and so the Huang–Rhys factor is 17. That makes the band 0.96 eV wide at half its height in the cold, and 0.98 eV at 300 K. The two states' parabolas cross 2.3 eV up, which is the classical barrier to capture without light. Any error in HSE06's gap passes into these energies. This capture is at the level (−1/−2), 5.65 eV above the valence-band top and 1.14 eV below the conduction-band bottom. That isn't among the levels above, since the state at a charge of −1 misses being stable by 0.07 eV where it comes nearest. In that state, with one unpaired electron and 49% of the atoms' spin on one C, it has 10 O at 2.43 to 2.81 Å and 3 C at 3.04 Å, where Sr had 10 O at 2.56 to 2.78 Å and 3 C at 3.09 Å.", "At a charge of −2, but for the move of the conduction-band bottom to HSE06's, electrons are bound hardly more deeply than in the perfect crystal, if at all, and may lie on the host. So that charge isn't counted. A hole traps itself beside it by 1.07 eV, and in the perfect crystal by 0.97 eV, so the defect hardly binds it, and the energy and levels at a charge of +1 aren't counted. Whether a charge more negative than 0 is stable isn't known, since that turns on an energy that this method can't give.", "These numbers aren't settled, and are only for information. With the Fermi level at the valence-band top, the formation energy came out at −0.91 eV at a charge of +1, 5.94 eV at −1 and 11.59 eV at −2. A localised carrier's energy is from an orbital of the distorted cell without it, and moves with its band edge from r²SCAN to HSE06. Counted from the valence-band top, the runs put the level (+1/0) at 1.07 eV and the level (0/−2) at 5.72 eV."]}, "run_times": {"this_property": ["Our DFT code, r²SCAN single point (20 atoms, 54 k-points): 20 s on 4 vCPUs (AMD EPYC).", "Our DFT code, HSE06 single point with band energies (20 atoms, 24 k-points, bands at 2 k-points): 55 s on 16 vCPUs (AMD EPYC).", "Our DFT code, r²SCAN single point with band energies (20 atoms, 72 k-points, bands at 4 k-points): 20 s on 4 vCPUs (AMD EPYC).", "Our DFT code, r²SCAN DFPT Γ-point phonons, permittivity and Born charges with their ground state (20 atoms, 54 k-points, further k-points of its own for the field's response): 51 s on 16 vCPUs (AMD EPYC).", "pydefect, finite-size charge corrections, 25 runs: 2 to 6 s each on 4 vCPUs (AMD EPYC), summing to 73 s.", "Its runs, timed or not, include those on the perfect crystal, and any on an element, but not those behind its hull of competing phases."]}}